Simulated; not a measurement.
{"formula": "Sr2Mg6In3", "space_group": "P-62m", "property": "plasma frequency and Fermi velocity", "method": {"name": "r²SCAN", "program": "The DFT code and BoltzTraP2 26.3.1", "known_error": "In our tests on 28 metals, its plasma frequencies missed the measured ones by 13% in the median and were mostly too high, most of all in the magnets Fe and FeSn, at 1.7 and 2.6 times the measured."}, "notes": ["BoltzTraP2 interpolated the bands from 80 irreducible k-points. The sums over the Fermi surface are at 300 K, without spin–orbit coupling. The plasma frequency is Drude's, unscreened. All electrons are taken to have one mean free path λ, which isn't calculated. Correlations that make electrons heavier are left out."], "structure": {"cell": {"a": 8.715, "c": 4.776}, "sites": [["Sr", "2c", "1/3", "2/3", 0], ["Mg", "3f", 0.2012, 0, 0], ["Mg", "3g", 0.7228, 0, 0.5], ["In", "3g", 0.3864, 0, 0.5]], "relaxed_in": "r²SCAN", "starting_structure": "a calculated one from the Alexandria database"}, "values": {"plasma_frequency_eV": 3.55, "rms_fermi_velocity_1e5_m_per_s": 5.1, "resistivity_times_mean_free_path_1e-16_ohm_m2": 21.1, "lowest_plasma_frequency_eV": 2.73, "highest_plasma_frequency_eV": 4.79, "resistivity_times_mean_free_path_along_best_axis_1e-16_ohm_m2": 12.0, "resistivity_times_mean_free_path_along_worst_axis_1e-16_ohm_m2": 34.0}, "ground_state": {"method": "r²SCAN", "program": "dft", "energy_above_hull_meV_per_atom": 60, "magnetic_order": "none"}, "notes_on_the_results": {"notes": ["The plasma frequency is 2.73 eV in the ab plane and 4.79 along c, with a root mean square of 3.55. On their own k-mesh, these sums have 0.53 states per eV and atom at the Fermi level.", "The resistivity times λ is 34.0 × 10⁻¹⁶ Ω m² in the ab plane and 12.0 along c, with a harmonic mean of 21.1."]}, "run_times": {"this_property": ["r²SCAN single point with band energies (11 atoms, 200 k-points, bands at 36 k-points): 32 s on 4 vCPUs (AMD EPYC).", "r²SCAN single point with band energies, 2 runs (11 atoms, 200 k-points): 10 s (bands at 80 k-points) and 34 s (bands at 320 k-points) on 16 vCPUs (AMD EPYC).", "BoltzTraP2, band interpolation and Boltzmann transport, 2 runs (11 atoms, 8 bands): 4 s (36 irreducible k-points) and 5 s (80 irreducible k-points) on 4 vCPUs (AMD EPYC).", "Together these used 14 vCPU-minutes."]}}